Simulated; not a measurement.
{"formula": "SrGe7N10", "space_group": "Pc", "property": "band gap", "method": {"name": "HSE06, without phonons or spin–orbit coupling, but for the values that name the coupling", "program": "dft", "known_error": "In our tests on 150 semiconductors to which it gave 1 to 4 eV, HSE06 missed the measured gap by 0.3 eV on average, and was up to about 1 eV too narrow in ionic ones."}, "notes": ["Coordinates of k are in the reciprocal axes of the conventional cell."], "structure": {"cell": {"a": 7.207, "b": 7.114, "c": 10.16, "beta": 105.74}, "sites": [["Sr", "2a", -0.0073, 0.0272, -0.0067], ["Ge", "2a", 0.0631, 0.3737, 0.3221], ["Ge", "2a", 0.2481, 0.3642, 0.641], ["Ge", "2a", 0.3714, 0.0293, 0.3081], ["Ge", "2a", 0.428, 0.3696, 0.9458], ["Ge", "2a", 0.5663, 0.0281, 0.6181], ["Ge", "2a", 0.6172, 0.3782, 0.2503], ["Ge", "2a", 0.8031, 0.3935, 0.5598], ["N", "2a", 0.0265, 0.3742, 0.5], ["N", "2a", 0.1455, 0.1422, 0.2944], ["N", "2a", 0.2057, 0.4131, 0.8093], ["N", "2a", 0.3424, 0.1262, 0.6546], ["N", "2a", 0.4147, 0.4602, 0.1108], ["N", "2a", 0.4614, 0.1162, 0.9627], ["N", "2a", 0.5993, 0.1253, 0.2735], ["N", "2a", 0.6286, 0.5, 0.9096], ["N", "2a", 0.7745, 0.1562, 0.6116], ["N", "2a", 0.8336, 0.4165, 0.1908]], "relaxed_in": "r²SCAN", "starting_structure": "a calculated one from the Materials Project"}, "values": {"band_gap_eV": 3.71, "gap_type": "indirect", "valence_top_at": "zone-boundary point k = (0.5, 0.5, 0)", "conduction_bottom_at": "Γ", "least_direct_gap_eV": 3.84, "least_direct_gap_at": "Γ", "band_gap_with_spin_orbit_eV": 3.72}, "ground_state": {"method": "r²SCAN", "program": "dft", "energy_above_hull_meV_per_atom": 35, "band_gap_eV": 2.78, "magnetic_order": "none"}, "notes_on_the_results": {"notes": ["The gap with spin–orbit coupling is HSE06's, plus the 0.01 eV that the coupling adds to the gap in r²SCAN on this structure."]}, "run_times": {"this_property": ["HSE06 single point with band energies (36 atoms, 24 k-points, bands at 5 k-points): 74 s on 32 vCPUs (AMD EPYC).", "r²SCAN+SOC single point with band energies (36 atoms, 24 k-points, with a search for the band edges over many further k-points): 4.0 min on 16 vCPUs (AMD EPYC).", "Together these used 1.7 vCPU-hours.", "Of these, the runs added for a study of the band edges with spin–orbit coupling (methods run: r²SCAN+SOC) used 64 vCPU-minutes.", "A calculation may also rest on runs that weren't added for it."]}}